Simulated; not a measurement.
{"formula": "CaBiSbO6", "space_group": "P-31c", "property": "orbital make-up of the electronic states", "method": {"name": "r²SCAN, with Löwdin's projections of the states", "program": "our DFT code", "known_error": "In our tests on 61 crystals, our DFT code and VASP agreed within 0.05 eV on a centre and 1 point on a share nine times in ten, but another choice of orbitals often changes a share by 10 to 60% of itself, and typically moves a centre by 0.1 eV, or by 0.3 for an early metal's d and 0.7 for a metal's p."}, "notes": ["Our DFT code projects the states on free atoms' orbitals, made orthogonal by Löwdin's method, and our own script averages over energy, so counts and shares are approximate.", "A shell's centre is the mean energy of the middle 80% of its filled states, over all its element's atoms, and its marks are the means around their 10% and 90% points. Its count includes its share of the bonds, so a formally empty shell has one too.", "What a shell has below the lowest energy that is counted, as in the 2s bands of N, O and F, is left out, so its count can be short.", "Energies are from the valence-band top, and states are counted down to −12 eV, or −17 for Bi 6s and Sb 5s. A shell may have gaps between its marks, so its centre is a mean and needn't be a level. Weight in a distant band can pull a mark far out, and the centre too.", "The shares of the highest filled and the lowest empty state are means over any states that are degenerate with them. Those within 0.3 eV can differ, since a flatter band nearby can outweigh that state.", "The rest of the states lies in shells that aren't named, such as most elements' outer s, or in no orbital, as between the atoms. Most metals' empty p shells aren't projected on, so their neighbours' counts and shares take in part of that weight.", "The empty d shell of Ca is projected on for the shares, and not for the counts.", "The d shell of Ca is wide enough to take in part of the neighbours' states, so its weight in the filled states can be too high.", "These states are calculated without spin–orbit coupling, which would split Bi 6p and Sb 5p.", "The remaining notes are on the crystal's structure and ground state.", "The gap in r²SCAN is typically 20 to 30% too narrow, by our tests."], "values": {"filled_shells": {"Bi 6s": {"electrons_per_atom": 1.0, "centre_eV": -8.56, "lower_mark_eV": -9.2, "upper_mark_eV": -7.1}, "Bi 6p": {"electrons_per_atom": 1.1, "centre_eV": -3.64, "lower_mark_eV": -4.6, "upper_mark_eV": -2.1}, "Sb 5s": {"electrons_per_atom": 0.7, "centre_eV": -7.2, "lower_mark_eV": -9.0, "upper_mark_eV": -6.4}, "Sb 5p": {"electrons_per_atom": 1.0, "centre_eV": -3.92, "lower_mark_eV": -4.6, "upper_mark_eV": -2.5}, "O 2p": {"electrons_per_atom": 5.0, "centre_eV": -1.77, "lower_mark_eV": -4.8, "upper_mark_eV": -0.3}}, "shares_within_0.3_eV_of_the_valence_band_top_percent": {"O 2p": 98, "Ca 3d": 1, "the rest": 1}, "shares_within_0.3_eV_of_the_conduction_band_bottom_percent": {"O 2p": 46, "Bi 6s": 22, "Sb 5s": 5, "the rest": 26}, "shares_of_the_highest_filled_state_percent": {"O 2p": 98, "Ca 3d": 1, "the rest": 1}, "shares_of_the_lowest_empty_state_percent": {"O 2p": 41, "Bi 6s": 21, "Sb 5s": 6, "the rest": 32}}, "structure": {"cell": {"a": 5.399, "c": 10.014}, "sites": [["Ca", "2b", 0, 0, 0], ["Bi", "2c", "1/3", "2/3", 0.25], ["Sb", "2d", "2/3", "1/3", 0.25], ["O", "12i", 0.0154, 0.3719, 0.6386]], "relaxed_in": "r²SCAN", "starting_structure": "a calculated one from the Alexandria database"}, "ground_state": {"method": "r²SCAN", "program": "our DFT code", "energy_above_hull_meV_per_atom": 40, "magnetic_order": "none"}, "run_times": {"this_property": ["Our DFT code, r²SCAN single point with density of states, 2 runs (18 atoms, 108 k-points, 864-point k-mesh for the density of states): 18 to 22 s each on 16 vCPUs (AMD EPYC).", "Of these, the runs added for the analysis of the shells (methods run: r²SCAN) used 4.8 vCPU-minutes.", "Of these, the runs added for the analysis of the band edges (methods run: r²SCAN) used 5.9 vCPU-minutes.", "A calculation may also rest on runs that weren't added for it."]}}